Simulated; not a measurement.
{"formula": "B2O3", "space_group": "P3_121", "property": "quasiparticle band gap", "method": {"name": "G₀W₀ from r²SCAN, without phonons or spin–orbit coupling", "program": "dft", "known_error": "In our tests on 11 crystals to which it gave over 7 eV, G₀W₀ from r²SCAN missed the measured band gap by 0.45 eV on average and by up to 0.9, and was too wide in all five oxides and too narrow in three of four fluorides."}, "notes": ["Excitons absorb light below this gap: by some tens of meV in a covalent semiconductor, by up to several tenths of an eV in an oxide, and by 1 to 4 eV where molecular ions or separate groups, such as NO₂⁻ or VO₄³⁻, hold them.", "The DFT code gives the quasiparticle levels, and our own scripts extrapolate them in plane waves and k-points and interpolate them onto a denser mesh of k-points.", "Coordinates of k are in the reciprocal axes of the conventional cell."], "structure": {"cell": {"a": 4.346, "c": 8.398}, "sites": [["B", "6c", 0.1682, 0.3977, 0.8914], ["O", "3a", 0.8398, 0, "1/3"], ["O", "6c", 0.1431, 0.5454, 0.462]], "relaxed_in": "r²SCAN", "starting_structure": "a measured one from the Crystallography Open Database"}, "values": {"band_gap_eV": 10.29, "gap_type": "indirect", "valence_top_at": "near k = (0.02, 0.38, 0.44)", "conduction_bottom_at": "A", "least_direct_gap_eV": 10.55, "least_direct_gap_at": "A", "numerical_error_eV": 0.12, "quasiparticle_weight_at_valence_top": 0.81, "quasiparticle_weight_at_conduction_bottom": 0.85, "gap_between_the_same_states_in_r²SCAN_eV": 7.35, "gap_between_the_same_states_with_bare_exchange_eV": 18.0}, "measured": ["Measured: band gap 9.0 eV (α, hexagonal)."], "ground_state": {"method": "r²SCAN", "program": "dft", "energy_above_hull_meV_per_atom": 0, "band_gap_eV": 7.35, "magnetic_order": "none"}, "notes_on_the_results": {"notes": ["On 72 k-points, with the screening and the empty bands cut off at 100 eV, G₀W₀'s gap is an unconverged 9.72 eV. Extrapolating the mesh, from 32 and 72 points, changes that by 0.00 eV. Extrapolating the basis, by runs with harder PAW files and cutoffs of up to 260 eV on a coarser mesh, and by a remainder that is fitted to higher cutoffs in small cells, changes it by +0.57 eV. An edge lies between the mesh's points, where the correction is interpolated. The numerical error is about ±0.12 eV, mostly from the basis.", "Leaving out phonons usually makes so wide a gap wider than the real one, but G₀W₀ itself can fall short here, and the two errors then partly cancel: against measured gaps with the phonons' narrowing removed, G₀W₀ from r²SCAN was 0.3 eV too narrow in MgO and 0.9 in LiF."]}, "run_times": {"this_property": ["G₀W₀@r²SCAN quasiparticle energies with their ground state, 6 runs (15 atoms): from 7 s (4 k-points, 348 bands, 100 eV screening cutoff) to 52 s (72 k-points, 348 bands, 100 eV screening cutoff) on 4 vCPUs (AMD EPYC), summing to 2.2 min.", "r²SCAN single point with band energies (15 atoms, 81 k-points, bands at 14 k-points): 7 s on 4 vCPUs (AMD EPYC).", "Together these used 9.2 vCPU-minutes."]}}